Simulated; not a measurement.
{"formula": "MgS", "space_group": "R3m", "property": "effective masses", "method": {"name": "r²SCAN without spin–orbit coupling or phonons, as the bare bands' conductivity masses, averaged over each edge's carriers at 300 K", "program": "The DFT code and BoltzTraP2 26.3.1", "known_error": "In our tests against HSE06 with spin–orbit coupling, r²SCAN's mean masses were 8% off for the electrons of 12 semiconductors and 13% off for the holes of nine, which were mostly too light."}, "notes": ["A carrier's mass is the harmonic mean over directions.", "The distance to the next band is the least at one k-point, among the states within 0.1 eV of the edge.", "The remaining notes are on the crystal's structure and ground state.", "The gap in r²SCAN is typically 20 to 30% too narrow, by our tests."], "structure": {"cell": {"a": 4.022, "c": 48.572}, "sites": [["Mg", "3a", 0, 0, 0], ["Mg", "3a", 0, 0, 0.1332], ["Mg", "3a", 0, 0, 0.2663], ["Mg", "3a", 0, 0, 0.3999], ["Mg", "3a", 0, 0, 0.5331], ["S", "3a", 0, 0, 0.0505], ["S", "3a", 0, 0, 0.1837], ["S", "3a", 0, 0, 0.317], ["S", "3a", 0, 0, 0.4505], ["S", "3a", 0, 0, 0.5836]], "relaxed_in": "r²SCAN", "starting_structure": "a calculated one from the Alexandria database"}, "values": {"electron_mass_mₑ": 0.29, "electron_masses_by_direction_mₑ": {"in the ab plane": 0.29, "along c": 0.28}, "electron_density_of_states_mass_mₑ": 0.28, "effective_density_of_conduction_states_at_300_K_per_cm3": 3.7e+18, "conduction_bottom_at": "Γ", "distance_to_the_next_conduction_band_eV": 0.84, "hole_mass_mₑ": 1.5, "hole_masses_by_direction_mₑ": {"in the ab plane": 3.4, "along c": 0.71}, "hole_density_of_states_mass_mₑ": 2.1, "effective_density_of_valence_states_at_300_K_per_cm3": 7.4e+19, "valence_top_at": "Γ", "distance_to_the_next_valence_band_eV": 0.0}, "ground_state": {"method": "r²SCAN", "program": "dft", "energy_above_hull_meV_per_atom": 24, "magnetic_order": "none"}, "notes_on_the_results": {"notes": ["The remaining notes are on the crystal's structure and ground state.", "The crystal lies 24 meV per atom above another structure of this formula, a measured one (COD 9008672) in space group Fm-3m."]}, "run_times": {"this_property": ["r²SCAN single point with band energies, 3 runs (10 atoms, 49 k-points): from 11 s (bands at 30 k-points) to 28 s (bands at 47 k-points) on 4 vCPUs (AMD EPYC), summing to 60 s.", "r²SCAN single point with band energies, 3 runs (10 atoms, 49 k-points): from 7 s (bands at 156 k-points) to 15 s (bands at 320 k-points) on 16 vCPUs (AMD EPYC), summing to 35 s.", "BoltzTraP2, band interpolation and Boltzmann transport (10 atoms, 14 bands, 304 irreducible k-points): 13 s on 4 vCPUs (AMD EPYC).", "Together these used 14 vCPU-minutes."]}}